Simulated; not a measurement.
{"reaction": "SiCl3(NEt2) → SiCl2(NEt2) + Cl", "what": "Loss of Cl from trichloro(diethylamino)silane as a radical, in the gas", "ligands": {"NEt2": "diethylamido"}, "about": "Each species is calculated as one uncharged molecule in vacuum, in its lowest form found, whatever its form in a real solid, liquid or vapour. Molecules are chosen to fill series, and some have never been made.", "series": ["Loss of Cl from MCl3(NEt2) as a radical, in the gas", "Loss of X from Si(NEt2)X3 as a radical, in the gas", "Loss of Cl from SiCl3Z as a radical, in the gas"], "method": {"program": "The DFT code, in Gaussian basis sets, with all electrons and scalar relativity (X2C).", "structures": "Shapes, conformers and spins were searched with the learned potential OrbMol-v2. The lowest few of each spin were then relaxed in PBE0-D3(BJ), which also gave the harmonic vibrations. That used x2c-TZVPPall on C and H, and the energies' basis on other atoms.", "energies": "Single points on those structures, each with a search for lower electronic states, in x2c-TZVPPall (quadruple zeta from K on) with added diffuse functions, and with no counterpoise correction. Open shells are unrestricted, and so is a singlet where that lowers it. Each species has the spin that is lowest in ωB97M-V, which is the main method. ωB97M(2) is a double hybrid.", "CCSD(T)": "On restricted Hartree–Fock orbitals, in x2c-TZVPPall, plus MP2's change on going to x2c-QZVPPall with added diffuse functions. Hf to Hg instead have cc-pwCVTZ-PP and cc-pwCVQZ-PP, with core potentials. The valence is correlated, with any shells just under it, and the rest is frozen. It isn't extrapolated to a complete basis.", "thermal_terms": "An ideal gas at 1 bar, of rigid rotors with PBE0-D3(BJ)'s unscaled harmonic vibrations. The entropy of modes under about 100 cm⁻¹ is damped by Grimme's formula. Only one conformer counts, so entropies and free energies of floppy molecules are rough. All the methods share these terms, and the spin–orbit shift.", "charges_and_bond_orders": "Intrinsic charges and spin populations come from the DFT code's own form of intrinsic atomic orbitals, and bond orders are Wiberg–Mayer indices in similar orbitals.", "spin_orbit_coupling": "Only degenerate radicals' first-order lowering is counted, from their PBE0 orbitals, or for a free atom from the DFT code's built-in PBE atom."}, "check_against_measurements": "On 36 measured main-group bond enthalpies (nearly all to H, halogens or alkyls, and none of them to Ga or In), ωB97M-V is off by a mean of 10 kJ/mol (3.1%), and passes the marks that were set beforehand. Its changes between like molecules are 18% off, and 40 of the 40 clear ones have the right sign. The other methods' mean errors are PBE0-D3(BJ) 4.7% on 39, r²SCAN-D4 5.4% on 39, ωB97M(2) 3.3%, CCSD(T) 3.3% on 38. Cases that the two ωB97M functionals were probably fitted to don't count for those.", "check_of_the_search": "Of 139 random reactions that were searched again, with 2.5 times the effort and other random starts, 0 of 263 species and 2 of 32 saddles came out over 4 kJ/mol lower. The largest fall in a barrier was 41 kJ/mol (13%). The reaction enthalpies moved by a mean of 0.1 kJ/mol (0.04%). That leaves out 1 whose repeat hadn't ended.", "products_less_reactants": {"enthalpy_at_298_K_kJ_per_mol": {"ωB97M-V": 470.5, "PBE0-D3(BJ)": 450.3, "r²SCAN-D4": 447.5, "ωB97M(2)": 465.3, "CCSD(T)": 458.6}, "agreement": "The 5 values agree on its sign. They span 23 kJ/mol, or 5% of ωB97M-V's.", "its_parts_kJ_per_mol": {"ωB97M-V electronic energy": 477.7, "spin–orbit shift": -3.7, "PBE0-D3(BJ) zero-point energy": -6.3, "heating to 298 K": 2.7}, "PBE0-D3(BJ)_entropy_at_298_K_J_per_mol_K": 144, "ωB97M-V_Gibbs_energy_at_1_bar_kJ_per_mol": {"298 K": 428, "500 K": 398, "700 K": 368}, "D3(BJ)_dispersion's_part_of_PBE0's_value_kJ_per_mol": 9.1}, "the_broken_bond_in_PBE0-D3(BJ)": {"ligand": "Cl", "distances_Å": {"Si–Cl": 2.049}, "bond_order": 0.85, "relaxed_force_constant_N_per_m": 269, "ligand's_intrinsic_charge_e": -0.33, "ligand's_Bader_charge_e": -0.77, "electronic_energy_to_part_the_unrelaxed_fragments_kJ_per_mol": 460, "their_relaxation_afterwards_kJ_per_mol": {"the rest": -4, "the ligand": 0}}, "ceilings_on_the_rate": {"method": "A rough ceiling, as no path was searched: the equilibrium constant, times the rate at which the two products would rejoin if every collision of hard spheres 5 Å across did so, and at most kT/h. A barrier to rejoining, a change of spin or the need to line up makes the real rate lower, perhaps by powers of ten. It's the forward rate alone, in the high-pressure limit, so a small molecule at a reactor's pressure can be far slower, and a surface far faster. The rates aren't checked against measurements, and an error of 10 kJ/mol changes one 8-fold at 300 °C. The methods share their entropies, whose error can be tenfold too, and isn't in the spread.", "200 °C": {"log10_of_the_rate_per_s": {"ωB97M-V": -34.5, "PBE0-D3(BJ)": -32.3, "r²SCAN-D4": -32.0, "ωB97M(2)": -34.0, "CCSD(T)": -33.2}, "spread_across_methods_in_powers_of_ten": 2.5, "in_ωB97M-V": {"set_by": "the products' parting", "ΔH_kJ_per_mol": 471, "log10_of_the_prefactor_of_exp(−ΔH/RT)_per_s": 17.4}}, "300 °C": {"log10_of_the_rate_per_s": {"ωB97M-V": -25.5, "PBE0-D3(BJ)": -23.7, "r²SCAN-D4": -23.4, "ωB97M(2)": -25.0, "CCSD(T)": -24.4}, "spread_across_methods_in_powers_of_ten": 2.1, "in_ωB97M-V": {"set_by": "the products' parting", "ΔH_kJ_per_mol": 471, "log10_of_the_prefactor_of_exp(−ΔH/RT)_per_s": 17.4}}, "400 °C": {"log10_of_the_rate_per_s": {"ωB97M-V": -19.1, "PBE0-D3(BJ)": -17.6, "r²SCAN-D4": -17.4, "ωB97M(2)": -18.7, "CCSD(T)": -18.2}, "spread_across_methods_in_powers_of_ten": 1.8, "in_ωB97M-V": {"set_by": "the products' parting", "ΔH_kJ_per_mol": 471, "log10_of_the_prefactor_of_exp(−ΔH/RT)_per_s": 17.4}}}, "species": [{"species": "SiCl3(NEt2)", "name": "trichloro(diethylamino)silane", "formula": "C4H10Cl3NSi", "spin": "singlet", "starts_relaxed": {"by the learned potential": 32, "by DFT, until clearly higher": 2}, "in_PBE0-D3(BJ)": {"bonds_to_the_centre": [{"ligand": "Cl", "count": 2, "distances_Å": {"Si–Cl": 2.049}, "bond_order": 0.85, "relaxed_force_constant_N_per_m": 269, "ligand's_intrinsic_charge_e": -0.33}, {"ligand": "Cl", "count": 1, "distances_Å": {"Si–Cl": 2.034}, "bond_order": 0.89, "relaxed_force_constant_N_per_m": 291, "ligand's_intrinsic_charge_e": -0.3}, {"ligand": "NEt2", "count": 1, "distances_Å": {"Si–N": 1.681}, "bond_order": 0.9, "relaxed_force_constant_N_per_m": 488, "ligand's_intrinsic_charge_e": -0.29}], "angles_degrees": {"Cl–Si–Cl": [105, 108, 110], "Cl–Si–N": [110, 111, 114]}, "centre's_charge_e": {"intrinsic": 1.22, "Bader": 3.01}, "dipole_moment_D": 2.83, "highest_filled_level_eV": -7.08, "orbital_gap_eV": 6.76, "zero_point_energy_kJ_per_mol": 382.6, "entropy_at_298_K_J_per_mol_K": 466, "strongest_harmonic_infrared_bands_[cm⁻¹,km/mol]": [[581, 181], [615, 173], [1066, 99], [1207, 95], [3129, 78]], "atoms_Å": "Si 0.000 0.000 0.000; Cl 0.801 -0.677 -1.761; Cl -1.982 0.336 -0.316; Cl 0.229 -1.535 1.326; C 0.540 3.327 -0.978; C 0.205 2.740 0.382; N 0.730 1.397 0.584; C 2.118 1.319 1.030; C 2.268 1.530 2.525; H 0.178 4.354 -1.054; H 1.617 3.335 -1.154; H 0.075 2.743 -1.774; H 0.604 3.376 1.177; H -0.876 2.722 0.522; H 2.714 2.052 0.476; H 2.527 0.342 0.759; H 3.321 1.497 2.812; H 1.868 2.497 2.833; H 1.735 0.753 3.073"}}, {"species": "SiCl2(NEt2)", "name": "dichloro(diethylamido)silicon", "formula": "C4H10Cl2NSi", "spin": "doublet", "⟨S²⟩_in_ωB97M-V": 0.752, "starts_relaxed": {"by the learned potential": 32, "by DFT, until clearly higher": 3}, "in_PBE0-D3(BJ)": {"bonds_to_the_centre": [{"ligand": "Cl", "count": 2, "distances_Å": {"Si–Cl": 2.068}, "bond_order": 0.92, "relaxed_force_constant_N_per_m": 241, "ligand's_intrinsic_charge_e": -0.31}, {"ligand": "NEt2", "count": 1, "distances_Å": {"Si–N": 1.706}, "bond_order": 1.0, "relaxed_force_constant_N_per_m": 418, "ligand's_intrinsic_charge_e": -0.24}], "angles_degrees": {"Cl–Si–Cl": [109], "Cl–Si–N": [108]}, "centre's_charge_e": {"intrinsic": 0.87, "Bader": 2.2}, "centre's_intrinsic_spin_population": 0.66, "dipole_moment_D": 3.17, "highest_filled_level_eV": -5.87, "orbital_gap_eV": 3.36, "zero_point_energy_kJ_per_mol": 376.3, "entropy_at_298_K_J_per_mol_K": 445, "strongest_harmonic_infrared_bands_[cm⁻¹,km/mol]": [[568, 158], [1056, 75], [1202, 73], [3052, 63], [3129, 75]], "atoms_Å": "Si 0.000 0.000 0.000; Cl 1.371 0.225 1.531; Cl 0.762 -1.307 -1.417; C -2.490 -2.799 -0.044; C -2.401 -1.297 -0.239; N -1.423 -0.680 0.651; C -1.897 -0.398 1.998; C -2.699 0.887 2.111; H -1.533 -3.268 -0.274; H -2.757 -3.054 0.983; H -3.252 -3.223 -0.702; H -2.128 -1.082 -1.275; H -3.379 -0.830 -0.081; H -2.504 -1.249 2.322; H -1.039 -0.360 2.670; H -3.554 0.888 1.432; H -2.075 1.750 1.868; H -3.078 1.016 3.127"}}, {"species": "Cl", "name": "chlorine atom", "formula": "Cl", "smiles": "[Cl]", "spin": "doublet", "⟨S²⟩_in_ωB97M-V": 0.752}], "run_times": ["search over shapes, conformers and spins, with the learned potential OrbMol-v2, 2 runs (18 to 19 atoms): 110 to 161 s each on 4 vCPUs (AMD EPYC).", "PBE0-D3(BJ) relaxations and vibrations, in the DFT code, 2 runs (18 to 19 atoms): 264 to 356 s each on 8 vCPUs (AMD EPYC).", "single points in four functionals, with PBE0's charges and bond orders, in the DFT code, 2 runs (18 to 19 atoms): 94 to 164 s each on 8 vCPUs (AMD EPYC).", "PBE0-D3(BJ) relaxations and vibrations, in the DFT code (1 atoms): 5 s on 4 vCPUs (Intel Xeon).", "single points in four functionals, with PBE0's charges and bond orders, in the DFT code (1 atoms): 7 s on 4 vCPUs (Intel Xeon).", "CCSD(T) in a triple-zeta basis, and MP2 in a quadruple-zeta one, in the DFT code, 2 runs (18 to 19 atoms): 299 to 1,103 s each on 32 vCPUs (AMD EPYC).", "CCSD(T) in a triple-zeta basis, and MP2 in a quadruple-zeta one, in the DFT code, in which at least one calculation stopped for want of memory (18 atoms): 146 s on 16 vCPUs (AMD EPYC).", "CCSD(T) in a triple-zeta basis, and MP2 in a quadruple-zeta one, in the DFT code (1 atoms): 4 s on 4 vCPUs (AMD EPYC).", "PBE0-D3(BJ) single points of the two unrelaxed fragments, in the DFT code (18 atoms): 20 s on 4 vCPUs (AMD EPYC)."]}